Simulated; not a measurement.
{"formula": "Hf2Ir3Al9", "space_group": "Cmcm", "property": "relaxed structure and formation energy", "method": {"name": "r²SCAN", "program": "our DFT code", "known_error": "On alloys and other crystals with few anions or none in our tests, it missed measured formation enthalpies by 0.05 eV per atom and volumes by 1.5% on average. Its competing phases and elements may have used any of our builds. Put on one zero, their energies agreed within 0.13 meV per atom in nine of ten, but about one magnetic run in fifty ended in another state."}, "notes": ["A learned potential took the relaxation's first steps, and DFT finished it. No distortion of lower symmetry was looked for, except any that an order of spins or orbitals brings, so the crystal may be unstable against one.", "The values with spin–orbit coupling rest on a further run, with no atom moved. All the others leave it out. In our tests on six compounds, our DFT code and VASP differed by 0.01 eV per atom on average in the coupling's effect on the formation energy.", "The hull is built from a list of measured and predicted phases of these elements, in the same method. Most of those were relaxed by a learned potential and then loosely by DFT, which in a few left the potential's cell as it was.", "In our tests the cohesive energies of 22 transition metals missed by 0.4 eV per atom on average, and a compound carries its elements' errors in proportion.", "The states at the Fermi level are averaged over about 0.1 eV.", "A label such as Ir1 counts that element's sites, in the structure's order.", "The formation energy is relative to hcp Hf, fcc Ir and fcc Al.", "Our list of phases has no other structure of this formula, so none was compared."], "structure": {"cell": {"a": 12.841, "b": 7.449, "c": 9.137}, "sites": [["Hf", "8g", 0.1605, 0.1671, 0.25], ["Ir", "4a", 0, 0, 0], ["Ir", "8e", 0.3267, 0, 0], ["Al", "4c", 0, 0.8746, 0.25], ["Al", "8f", 0, 0.332, 0.057], ["Al", "8g", 0.1072, 0.5537, 0.25], ["Al", "16h", 0.1682, 0.1667, 0.577]], "relaxed_in": "r²SCAN", "before_relaxation": {"source": "a guess, made by putting other elements into another crystal's structure, and relaxing or resizing it with learned potentials", "space_group": "Cmcm", "cell": {"a": 12.846, "b": 7.443, "c": 9.144}, "sites": [["Hf", "8g", 0.1621, 0.1669, 0.25], ["Ir", "4a", 0, 0, 0], ["Ir", "8e", 0.3274, 0, 0], ["Al", "4c", 0, 0.8755, 0.25], ["Al", "8f", 0, 0.3316, 0.0578], ["Al", "8g", 0.1066, 0.5555, 0.25], ["Al", "16h", 0.168, 0.1667, 0.5751]]}}, "values": {"formation_energy_eV_per_atom": -0.829, "energy_above_hull_meV_per_atom": 0, "cohesive_energy_eV_per_atom": 5.57, "band_gap_eV": 0.0, "states_at_fermi_level_per_eV_per_atom": 0.09, "unenhanced_sommerfeld_coefficient_mJ_per_K2_per_mol_of_atoms": 0.21, "density_g_per_cm3": 8.94, "volume_Å3_per_atom": 15.61, "magnetic_order": "none", "formation_energy_with_spin_orbit_eV_per_atom": -0.818, "band_gap_with_spin_orbit_eV": 0.0, "states_at_fermi_level_with_spin_orbit_per_eV_per_atom": 0.11, "dimensions_of_bonding": 3, "is_polar": false, "nearest_neighbours_Å": {"Ir–Al": 2.47, "Hf–Al": 2.95}, "neighbours": {"Hf": "11 Al at 2.95 to 3.10 Å and 6 Ir (2 at 3.32, 2 at 3.36 and 2 at 3.38 Å)", "Ir1 and Ir2": "8 Al at 2.47 to 2.61 Å and 4 Hf at 3.32 to 3.38 Å", "Al1 and Al3": "2 Ir at 2.47 Å, 6 Al at 2.69 to 2.78 Å and 2 Hf at 2.96 to 3.10 Å", "Al2": "3 Ir (1 at 2.53 and 2 at 2.61 Å), 5 Al (1 at 2.71, 2 at 2.77 and 2 at 2.78 Å) and 2 Hf at 2.98 Å", "Al4": "3 Ir (1 at 2.49, 1 at 2.58 and 1 at 2.59 Å), 6 Al at 2.69 to 3.16 Å and 3 Hf (1 at 2.95, 1 at 2.98 and 1 at 2.99 Å)"}, "lowest_mixture_of_other_formulas": [{"formula": "Hf6Ir7Al16", "space_group": "Fm-3m", "share_of_atoms": 0.487, "formation_energy_eV_per_atom": -0.899, "structure_is_from": "the Materials Project"}, {"formula": "IrAl3", "space_group": "P6_3/mmc", "share_of_atoms": 0.387, "formation_energy_eV_per_atom": -0.742, "structure_is_from": "the Materials Project"}, {"formula": "HfAl2", "space_group": "P6_3/mmc", "share_of_atoms": 0.126, "formation_energy_eV_per_atom": -0.512, "structure_is_from": "the Materials Project"}], "energy_above_that_mixture_meV_per_atom": -39}, "notes_on_the_results": {"notes": ["The relaxed crystal is itself among the listed phases, one built by analogy with a form of Lu₂Ir₃Al₉.", "No lower state came from starting with parallel spins.", "It has no gap, as the valence and conduction bands overlap, by at least 0.46 eV.", "With spin–orbit coupling it has no gap, as the valence and conduction bands overlap by at least 0.22 eV. Without it there is none, as they overlap by at least 0.46 eV. The two overlaps come from different k-points, so a change in them needn't all be the coupling's."]}, "run_times": {"relaxation_and_ground_state": ["The learned potential PET-MAD, first guess at the structure, which DFT may not use (28 atoms): 13 s on 4 vCPUs (AMD EPYC).", "Our DFT code, r²SCAN single point, 2 runs (28 atoms): 28 s (72 k-points, light settings) and 39 s (3×3×3 k-mesh, spin-polarised) on 4 vCPUs (Intel Xeon).", "Our DFT code, r²SCAN single point, 3 runs (28 atoms): from 9 s (72 k-points, spin-polarised, light settings) to 64 s (240 k-points) on 16 vCPUs, summing to 97 s.", "Our DFT code, r²SCAN relaxation (28 atoms, 96 k-points, 5 steps): 38 s on 16 vCPUs (Intel Xeon).", "Our DFT code, r²SCAN single point with band energies, 2 runs (28 atoms, 135 k-points): 10 s (bands at 11 k-points) and 25 s (bands at 109 k-points) on 16 vCPUs (AMD EPYC).", "Our DFT code, r²SCAN single point with density of states (28 atoms, 48 k-points, 384-point k-mesh for the density of states): 23 s on 16 vCPUs (Intel Xeon).", "Our DFT code, r²SCAN+SOC single point with density of states (28 atoms, 48 k-points, 384-point k-mesh for the density of states): 51 s on 16 vCPUs (AMD EPYC).", "Our DFT code, r²SCAN+SOC single point with band energies (28 atoms, 48 k-points, bands at 13 k-points): 31 s on 16 vCPUs (AMD EPYC).", "Together these used 79 vCPU-minutes."]}}